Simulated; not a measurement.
{"formula": "Hf3Zr3In2", "space_group": "Pmmm", "property": "Bader charges", "method": {"name": "r²SCAN, with Bader's analysis of the density", "program": "our DFT code", "known_error": "In our tests on over 100 crystals, our DFT code's and VASP's mean charges of an element differed by 0.01 e in the median, and by about 0.3 e at most, in perchlorates, where our DFT code's match a calculation with all the electrons."}, "notes": ["Sites are numbered by element in the order of the structure's list, and are given only where an element's atoms differ by 0.05 e or more.", "A Bader charge is not an oxidation state: in a salt it's usually smaller, and in an alloy it also counts how the atoms share the space.", "Our own script averages the atoms' charges, and gives any maximum of the density on a bond between two like atoms of a non-metal or metalloid to those atoms.", "Electrons between the atoms, as in an electride, count as an atom's unless the density has a maximum there.", "The values leave out spin–orbit coupling."], "structure": {"cell": {"a": 4.43, "b": 4.442, "c": 8.904}, "sites": [["Hf", "1a", 0, 0, 0], ["Hf", "1c", 0, 0, 0.5], ["Hf", "1f", 0.5, 0.5, 0], ["Zr", "1h", 0.5, 0.5, 0.5], ["Zr", "2s", 0.5, 0, 0.2484], ["In", "2r", 0, 0.5, 0.249]], "relaxed_in": "r²SCAN", "starting_structure": "a calculated one from the Alexandria database"}, "values": {"mean_charges_e": {"Hf": 0.34, "Zr": 0.57, "In": -1.38}, "charges_of_unlike_sites_e": {"Hf1": 0.37, "Hf2": 0.29, "Hf3": 0.37}, "mean_basin_volumes_Å3": {"Hf": 20.9, "Zr": 19.3, "In": 27.3}}, "ground_state": {"method": "r²SCAN", "program": "our DFT code", "energy_above_hull_meV_per_atom": 6, "magnetic_order": "none"}, "run_times": {"this_property": ["Our DFT code, r²SCAN single point with Bader charges (8 atoms, 540 k-points): 66 s on 4 vCPUs (Intel Xeon)."]}}